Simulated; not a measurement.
{"series": "Guests making the same hops into vacancies of amorphous Ta₅₀C₂₅N₂₅: hop 3, between sites of Ta", "what_changes": "the guest", "about": "These values are gathered from the members' own records, and the series may have further members that aren't given here. A pair of members is compared in the methods that have both. The methods disagree on it if two put it in opposite orders, each by more than any stated margin, and it's otherwise too close to tell if one is within that margin. Signs are counted likewise. A percentage is null where the mean size is within the margin. Agreement between methods doesn't show that they're right.", "quantities": [{"quantity": "the energy of putting the guest on that site, against both elements, in eV", "methods_and_checks": ["Plane-wave PAW DFT, on paths that a learned potential proposed, in cells of 100 to 120 atoms that learned potentials quenched. The other methods are single points on them, and PBEsol's and RPBE's are scaled to their own volumes. This sort of host hasn't been checked. In metallic glasses, changes between guests in the main method's mean activation over the host's own atom missed those in measured activation energies of diffusion by 105% of their size. Sites differ, and one guest's barriers in one host scatter by a median 60% of their mean."], "members": [{"member": "Li", "r²SCAN": 0.82, "PBEsol": 1.04, "RPBE": 0.77}, {"member": "Be", "r²SCAN": 1.53, "PBEsol": 1.58, "RPBE": 1.38}, {"member": "B", "note": "With no vacancy beside it, the guest slid 1.3 Å off the site.", "r²SCAN": 1.96, "PBEsol": 2.02, "RPBE": 1.76}, {"member": "Na", "r²SCAN": 2.52, "PBEsol": 2.94, "RPBE": 2.65}, {"member": "Al", "r²SCAN": 1.24, "PBEsol": 1.27, "RPBE": 1.22}, {"member": "Si", "r²SCAN": 2.64, "PBEsol": 2.45, "RPBE": 2.48}, {"member": "P", "note": "With no vacancy beside it, the guest slid 1.2 Å off the site.", "r²SCAN": 2.49, "PBEsol": 2.44, "RPBE": 2.37}, {"member": "K", "r²SCAN": 5.49, "PBEsol": 5.7, "RPBE": 5.57}, {"member": "Ti", "r²SCAN": -0.87, "PBEsol": -0.81, "RPBE": -0.77}, {"member": "V", "r²SCAN": -0.14, "PBEsol": -0.13, "RPBE": -0.13}, {"member": "Cr"}, {"member": "Mn"}, {"member": "Fe"}, {"member": "Co"}, {"member": "Ni"}, {"member": "Cu", "r²SCAN": 2.1, "PBEsol": 2.15, "RPBE": 1.98}, {"member": "Zn", "r²SCAN": 2.2, "PBEsol": 2.28, "RPBE": 2.16}, {"member": "Ga", "r²SCAN": 2.52, "PBEsol": 2.48, "RPBE": 2.45}, {"member": "Ge", "r²SCAN": 3.69, "PBEsol": 3.47, "RPBE": 3.38}, {"member": "Y", "r²SCAN": 1.06, "PBEsol": 1.12, "RPBE": 1.03}, {"member": "Mo", "r²SCAN": 0.7, "PBEsol": 0.6, "RPBE": 0.59}, {"member": "Ru", "r²SCAN": 1.22, "PBEsol": 1.24, "RPBE": 1.11}, {"member": "Rh", "r²SCAN": 1.32, "PBEsol": 1.33, "RPBE": 1.2}, {"member": "Pd", "r²SCAN": 1.82, "PBEsol": 1.8, "RPBE": 1.69}, {"member": "Ag", "r²SCAN": 3.15, "PBEsol": 3.11, "RPBE": 3.03}, {"member": "In", "r²SCAN": 3.6, "PBEsol": 3.68, "RPBE": 3.69}, {"member": "Sn", "r²SCAN": 4.2, "PBEsol": 4.13, "RPBE": 4.09}, {"member": "Sb", "r²SCAN": 4.99, "PBEsol": 4.78, "RPBE": 4.68}, {"member": "La", "r²SCAN": 3.41, "PBEsol": 3.34, "RPBE": 3.1}, {"member": "Hf", "PBEsol": -0.28, "RPBE": -0.27}, {"member": "W", "r²SCAN": 1.01, "PBEsol": 0.86, "RPBE": 0.88}, {"member": "Re", "r²SCAN": 1.27, "PBEsol": 1.2, "RPBE": 1.17}, {"member": "Pt", "r²SCAN": 1.86, "PBEsol": 1.91, "RPBE": 1.76}, {"member": "Au", "r²SCAN": 3.01, "PBEsol": 2.98, "RPBE": 2.86}, {"member": "Bi", "r²SCAN": 5.86, "PBEsol": 5.55, "RPBE": 5.42}]}, {"quantity": "the guest's binding to the vacancy, positive where they attract, in eV", "methods_and_checks": ["Plane-wave PAW DFT, on paths that a learned potential proposed, in cells of 100 to 120 atoms that learned potentials quenched. The other methods are single points on them, and PBEsol's and RPBE's are scaled to their own volumes. This sort of host hasn't been checked. In metallic glasses, changes between guests in the main method's mean activation over the host's own atom missed those in measured activation energies of diffusion by 105% of their size. Sites differ, and one guest's barriers in one host scatter by a median 60% of their mean."], "members": [{"member": "Li", "note": "The guest's places with and without the vacancy are 1.0 Å apart, so the difference between two sites might count as binding."}, {"member": "Be", "note": "The guest's places with and without the vacancy are 1.1 Å apart, so the difference between two sites might count as binding."}, {"member": "B", "note": "The guest's places with and without the vacancy are 1.5 Å apart, so the difference between two sites might count as binding."}, {"member": "Na", "note": "The guest's places with and without the vacancy are 2.3 Å apart, so the difference between two sites would count as binding."}, {"member": "Al", "note": "The guest's places with and without the vacancy are 1.0 Å apart, so the difference between two sites might count as binding."}, {"member": "Si", "note": "The pair falls from its start with hardly any barrier, so that is no resting place."}, {"member": "P", "note": "Its record lists a doubt.", "r²SCAN": 0.24, "PBEsol": 0.32, "RPBE": 0.27}, {"member": "K", "note": "The guest's places with and without the vacancy are 2.3 Å apart, so the difference between two sites would count as binding."}, {"member": "Ti", "r²SCAN": -0.1, "PBEsol": -0.11, "RPBE": -0.09}, {"member": "V", "r²SCAN": -0.28, "PBEsol": -0.25, "RPBE": -0.27}, {"member": "Cr"}, {"member": "Mn"}, {"member": "Fe"}, {"member": "Co"}, {"member": "Ni"}, {"member": "Cu", "note": "Its record lists a doubt.", "r²SCAN": 0.04, "PBEsol": 0.1, "RPBE": 0.06}, {"member": "Zn", "note": "The guest's places with and without the vacancy are 2.4 Å apart, so the difference between two sites would count as binding."}, {"member": "Ga", "note": "The pair falls from its start with hardly any barrier, so that is no resting place."}, {"member": "Ge", "r²SCAN": -0.16, "PBEsol": -0.12, "RPBE": -0.18}, {"member": "Y", "note": "The guest's places with and without the vacancy are 2.4 Å apart, so the difference between two sites would count as binding."}, {"member": "Mo", "r²SCAN": -0.17, "PBEsol": -0.1, "RPBE": -0.16}, {"member": "Ru", "note": "Its record lists a doubt.", "r²SCAN": -0.25, "PBEsol": -0.1, "RPBE": -0.2}, {"member": "Rh", "r²SCAN": 0.03, "PBEsol": 0.11, "RPBE": 0.04}, {"member": "Pd", "note": "The guest's places with and without the vacancy are 1.4 Å apart, so the difference between two sites might count as binding."}, {"member": "Ag", "note": "The guest's places with and without the vacancy are 2.0 Å apart, so the difference between two sites would count as binding."}, {"member": "In", "note": "The guest's places with and without the vacancy are 2.2 Å apart, so the difference between two sites would count as binding."}, {"member": "Sn", "r²SCAN": 0.15, "PBEsol": 0.09, "RPBE": 0.13}, {"member": "Sb", "note": "The guest's places with and without the vacancy are 2.1 Å apart, so the difference between two sites would count as binding."}, {"member": "La", "note": "The guest's places with and without the vacancy are 2.4 Å apart, so the difference between two sites would count as binding."}, {"member": "Hf", "r²SCAN": 0.13, "PBEsol": 0.1, "RPBE": 0.14}, {"member": "W", "r²SCAN": -0.08, "PBEsol": -0.03, "RPBE": -0.07}, {"member": "Re", "r²SCAN": -0.17, "PBEsol": -0.06, "RPBE": -0.14}, {"member": "Pt", "note": "The guest's places with and without the vacancy are 1.4 Å apart, so the difference between two sites might count as binding."}, {"member": "Au", "note": "The guest's places with and without the vacancy are 1.9 Å apart, so the difference between two sites would count as binding."}, {"member": "Bi", "note": "The guest's places with and without the vacancy are 2.3 Å apart, so the difference between two sites would count as binding."}]}, {"quantity": "the hop's barrier, in eV", "methods_and_checks": ["Plane-wave PAW DFT, on paths that a learned potential proposed, in cells of 100 to 120 atoms that learned potentials quenched. The other methods are single points on them, and PBEsol's and RPBE's are scaled to their own volumes. This sort of host hasn't been checked. In metallic glasses, changes between guests in the main method's mean activation over the host's own atom missed those in measured activation energies of diffusion by 105% of their size. Sites differ, and one guest's barriers in one host scatter by a median 60% of their mean."], "members": [{"member": "Li", "note": "From both sites the guest relaxed to within 1 Å of one place, so it makes no hop between them."}, {"member": "Be", "note": "From both sites the guest relaxed to within 1 Å of one place, so it makes no hop between them."}, {"member": "B", "note": "Its record lists a doubt.", "r²SCAN": 1.09, "PBEsol": 0.84, "RPBE": 1.02}, {"member": "Na", "note": "From both sites the guest relaxed to within 1 Å of one place, so it makes no hop between them."}, {"member": "Al", "note": "Its record lists a doubt.", "r²SCAN": 0.2, "PBEsol": 0.04, "RPBE": 0.12}, {"member": "Si", "note": "The guest hardly rests at its start, as its path rises by under 0.05 eV, on the band or in the single points."}, {"member": "P", "note": "Its record lists a doubt.", "r²SCAN": 0.71, "PBEsol": 0.57, "RPBE": 0.69}, {"member": "K", "note": "From both sites the guest relaxed to within 1 Å of one place, so it makes no hop between them."}, {"member": "Ti", "r²SCAN": 0.67, "PBEsol": 0.62, "RPBE": 0.66}, {"member": "V", "r²SCAN": 0.75, "PBEsol": 1.18, "RPBE": 1.0}, {"member": "Cr"}, {"member": "Mn"}, {"member": "Fe"}, {"member": "Co"}, {"member": "Ni"}, {"member": "Cu", "note": "Its record lists a doubt.", "r²SCAN": 0.51, "PBEsol": 0.61, "RPBE": 0.5}, {"member": "Zn", "note": "From both sites the guest relaxed to within 1 Å of one place, so it makes no hop between them."}, {"member": "Ga", "note": "The guest hardly rests at its start, as its path rises by under 0.05 eV, on the band or in the single points."}, {"member": "Ge", "r²SCAN": 0.12, "PBEsol": 0.05, "RPBE": 0.1}, {"member": "Y", "note": "From both sites the guest relaxed to within 1 Å of one place, so it makes no hop between them."}, {"member": "Mo", "r²SCAN": 1.09, "PBEsol": 1.17, "RPBE": 1.11}, {"member": "Ru", "note": "Its record lists a doubt.", "r²SCAN": 1.05, "PBEsol": 1.23, "RPBE": 1.1}, {"member": "Rh", "r²SCAN": 0.89, "PBEsol": 0.98, "RPBE": 0.88}, {"member": "Pd", "note": "Its record lists a doubt.", "r²SCAN": 0.31, "RPBE": 0.31}, {"member": "Ag", "note": "From both sites the guest relaxed to within 1 Å of one place, so it makes no hop between them."}, {"member": "In", "note": "From both sites the guest relaxed to within 1 Å of one place, so it makes no hop between them."}, {"member": "Sn", "r²SCAN": 0.1, "PBEsol": 0.05, "RPBE": 0.09}, {"member": "Sb", "note": "From both sites the guest relaxed to within 1 Å of one place, so it makes no hop between them."}, {"member": "La", "note": "From both sites the guest relaxed to within 1 Å of one place, so it makes no hop between them."}, {"member": "Hf", "r²SCAN": 0.06, "PBEsol": 0.0, "RPBE": 0.07}, {"member": "Ta", "r²SCAN": 0.99, "PBEsol": 0.83, "RPBE": 0.94}, {"member": "W", "r²SCAN": 1.34, "PBEsol": 1.34, "RPBE": 1.32}, {"member": "Re", "r²SCAN": 1.28, "PBEsol": 1.36, "RPBE": 1.29}, {"member": "Pt", "r²SCAN": 0.68, "PBEsol": 0.67, "RPBE": 0.63}, {"member": "Au", "note": "From both sites the guest relaxed to within 1 Å of one place, so it makes no hop between them."}, {"member": "Bi", "note": "From both sites the guest relaxed to within 1 Å of one place, so it makes no hop between them."}]}, {"quantity": "the energy of forming the vacancy beside the guest and making the hop, over that for the host's own atom, in eV", "methods_and_checks": ["Plane-wave PAW DFT, on paths that a learned potential proposed, in cells of 100 to 120 atoms that learned potentials quenched. The other methods are single points on them, and PBEsol's and RPBE's are scaled to their own volumes. This sort of host hasn't been checked. In metallic glasses, changes between guests in the main method's mean activation over the host's own atom missed those in measured activation energies of diffusion by 105% of their size. Sites differ, and one guest's barriers in one host scatter by a median 60% of their mean."], "members": [{"member": "Li", "note": "From both sites the guest relaxed to within 1 Å of one place, so it makes no hop between them."}, {"member": "Be", "note": "From both sites the guest relaxed to within 1 Å of one place, so it makes no hop between them."}, {"member": "B", "note": "The guest's places with and without the vacancy are 1.5 Å apart, so the difference between two sites might count as binding."}, {"member": "Na", "note": "From both sites the guest relaxed to within 1 Å of one place, so it makes no hop between them."}, {"member": "Al", "note": "The guest's places with and without the vacancy are 1.0 Å apart, so the difference between two sites might count as binding."}, {"member": "Si", "note": "The guest hardly rests at its start, as its path rises by under 0.05 eV, on the band or in the single points."}, {"member": "P", "note": "Its record lists a doubt.", "r²SCAN": -0.51, "PBEsol": -0.58, "RPBE": -0.52}, {"member": "K", "note": "From both sites the guest relaxed to within 1 Å of one place, so it makes no hop between them."}, {"member": "Ti", "r²SCAN": -0.22, "PBEsol": -0.1, "RPBE": -0.2}, {"member": "V", "r²SCAN": 0.04, "PBEsol": 0.6, "RPBE": 0.32}, {"member": "Cr"}, {"member": "Mn"}, {"member": "Fe"}, {"member": "Co"}, {"member": "Ni"}, {"member": "Cu", "note": "Its record lists a doubt.", "r²SCAN": -0.51, "PBEsol": -0.32, "RPBE": -0.5}, {"member": "Zn", "note": "From both sites the guest relaxed to within 1 Å of one place, so it makes no hop between them."}, {"member": "Ga", "note": "The guest hardly rests at its start, as its path rises by under 0.05 eV, on the band or in the single points."}, {"member": "Ge", "r²SCAN": -0.71, "PBEsol": -0.66, "RPBE": -0.67}, {"member": "Y", "note": "From both sites the guest relaxed to within 1 Å of one place, so it makes no hop between them."}, {"member": "Mo", "r²SCAN": 0.26, "PBEsol": 0.45, "RPBE": 0.33}, {"member": "Ru", "note": "Its record lists a doubt.", "r²SCAN": 0.31, "PBEsol": 0.5, "RPBE": 0.35}, {"member": "Rh", "r²SCAN": -0.13, "PBEsol": 0.05, "RPBE": -0.1}, {"member": "Pd", "note": "The guest's places with and without the vacancy are 1.4 Å apart, so the difference between two sites might count as binding."}, {"member": "Ag", "note": "From both sites the guest relaxed to within 1 Å of one place, so it makes no hop between them."}, {"member": "In", "note": "From both sites the guest relaxed to within 1 Å of one place, so it makes no hop between them."}, {"member": "Sn", "r²SCAN": -1.04, "PBEsol": -0.86, "RPBE": -0.98}, {"member": "Sb", "note": "From both sites the guest relaxed to within 1 Å of one place, so it makes no hop between them."}, {"member": "La", "note": "From both sites the guest relaxed to within 1 Å of one place, so it makes no hop between them."}, {"member": "Hf", "r²SCAN": -1.06, "PBEsol": -0.92, "RPBE": -1.02}, {"member": "W", "r²SCAN": 0.43, "PBEsol": 0.55, "RPBE": 0.45}, {"member": "Re", "r²SCAN": 0.46, "PBEsol": 0.6, "RPBE": 0.48}, {"member": "Pt", "note": "The guest's places with and without the vacancy are 1.4 Å apart, so the difference between two sites might count as binding."}, {"member": "Au", "note": "From both sites the guest relaxed to within 1 Å of one place, so it makes no hop between them."}, {"member": "Bi", "note": "From both sites the guest relaxed to within 1 Å of one place, so it makes no hop between them."}]}]}